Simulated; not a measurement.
{"fragment": "RuO4", "formula": "RuO4", "covered_by": "CH3*, 3 in the cell, or 2.8 a nm²", "face": "RuAl(100)", "about": "Part of a network of reactions for the thermal atomic layer deposition of RuAl on itself. The slab was cut from the crystal at rev-vdW-DF2's lattice (a = 2.993 Å), and is 8.8 Å thick, with its lowest 57% of atoms held and Al outermost. In rev-vdW-DF2 it had the lowest surface energy of 8 endings of 5 low-index faces that aren't polar, each in its smallest cell, at chemical potentials midway between those of the film's equilibria with its two neighbouring solids. In rev-vdW-DF2's tests of this slab with Cl, CO and an adatom, a finer k-mesh than the energies' moved an energy of adsorption by up to 0.02 eV (0.9%), a wider cell (where the site was the same) by 0.02 eV (0.9%), and more held layers by 0.02 eV (1.2%), where the percentages are of those energies' mean size.", "method": "Plane-wave PAW DFT in our DFT code. rev-vdW-DF2 made the structures and vibrations, from starts that learned potentials proposed, and r²SCAN+rVV10, optB88-vdW and RPBE are single points on those structures. optB88-vdW is close kin to rev-vdW-DF2, so their agreement shows little. RPBE has no dispersion, so it binds large fragments too weakly, to the slab and to each other. A star marks what is adsorbed. Energies are electronic, with no zero-point energy unless they say so. PET-MAD ran with D3 dispersion. The slab is Al48Ru36, with its lowest 48 atoms held, in a cell of 1.07 nm² by 25 Å, with a dipole correction. Its k-mesh is 2×2 shifted for structures and 3×3 for energies, which are extrapolated from a Gaussian smearing of 0.2 eV. Each energy had a search for lower electronic states. rev-vdW-DF2's also tested for a magnet, and the other methods have spin only where it found one. In a bond or a structure the slab's atoms are marked (s) and the layer's (l), and z is from the slab's highest atom under the layer alone. Atoms count as bonded within 1.22 times the sum of their covalent radii plus 0.1 Å, and hollows of different stacking aren't told apart. Wavenumbers are with the slab held still, so by the reduced mass the stretch of a bond to one of its atoms is too low, by up to about half where that atom is much the lighter. The layer is held still too, so the stretch of a heavy atom's bond to one of its light atoms can be several times too low. The layer's copies are spectators, and whatever the equation names is added to them. Every structure has that same count, which stay whole on the slab but are arranged anew, and its energy is taken against the layer alone, as its own search arranged it, which needn't be the lowest way. What is added can squeeze the spectators into the rest of a small cell, which can cost more than on a wide face at this coverage. Only a metal atom that is added, bare or in a complex, may bond to spectators, and not if one of its ligands is their like. Any other bond to one counts as another species, and so as another step. Whether such a layer would form, or last at a process's temperature, isn't tested here.", "the_layer_alone_in_rev-vdW-DF2": {"copies_by_their_bonds": {"C to 1 Al": 3}}, "known_errors": ["Against 9 binding energies of H, O and small molecules on Ru, Rh and Ir, derived from measurements, the mean absolute error was 0.33 eV (29% of the mean size) in rev-vdW-DF2, 0.49 (43%) in r²SCAN+rVV10, 0.33 (29%) in optB88-vdW and 0.29 (25%) in RPBE. In rev-vdW-DF2, all of them were too strong. RPBE's error is mostly that of NH₃ and two alkanes, which it binds too weakly or not at all. In rev-vdW-DF2, 7 differences between them of over 0.2 eV (0.61 on average) were 25% off, and 100% had the right sign. So rev-vdW-DF2 missed our pass mark (0.2 eV and 25%, with differences under 50% off and 85% right in sign). Trends between faces are barely tested. No measured case had a halogen, a precursor or a large ligand, or was on Mo or a compound.", "In all 26 whole reactions that were checked against tabulated enthalpies (of metal halides, carbonyls and RuO₄), all four methods put the way from the gaseous precursor to the film too far uphill, by a mean 1.6 to 1.9 eV a molecule (47% to 57% of the mean size). Their spread doesn't show this error, and how it's shared among the steps is unknown.", "That check is of clean faces. Among spectators only two values were checked, water's binding among O on Ru and CO's barrier to burning among O on Rh (with 0.44 of a layer, against the measured 0.5), and the mean absolute error was 0.18 eV (20% of the mean size) in rev-vdW-DF2, 0.33 (37%) in r²SCAN+rVV10, 0.18 (21%) in optB88-vdW and 0.27 (30%) in RPBE. These are too few for a pass.", "A lower arrangement may exist. A fragment that is no step's reactant has seldom had such a start.", "Of 161 random states and tops on covered faces, a search twice as long from another seed found one lower by over 0.1 eV for 29 (18%), by 1.12 eV at most, and only a higher one for 25. It found one for 1 of the 2 that had none.", "In 14 random cases with no spin in the narrower cells, VASP's r²SCAN+rVV10 gave the saddles' heights over their two ends within 0.008 eV of this program's on average (1.0% of their mean size), and 0.04 eV at worst."], "search": "The learned potential PET-MAD relaxed 56 starts, and then 32 changes to the lowest. The starts brought the free molecule down onto the layer or into a hole in it, or took its poses from the clean face, so a lower form may lie behind a barrier. Another learned potential relaxed the lowest again. DFT relaxed 4 of the proposed structures.", "reaction": "RuO4(g) → RuO4*", "its_energy_eV": {"covered": {"rev-vdW-DF2": -7.76, "r²SCAN+rVV10": -8.42, "optB88-vdW": -8.21, "RPBE": -5.76, "range": "2.66 eV, 35% of their mean size (0.66 eV without RPBE)", "signs": "agree"}, "clean": {"rev-vdW-DF2": -7.87, "r²SCAN+rVV10": -8.28, "optB88-vdW": -8.34, "RPBE": -6.24}}, "rise_from_the_clean_face_eV": {"rev-vdW-DF2": 0.11, "r²SCAN+rVV10": -0.13, "optB88-vdW": 0.14, "RPBE": 0.47, "range": "0.60 eV, 282% of their mean size (0.27 eV without RPBE)", "signs": "differ"}, "entrance": "PET-MAD pressed the molecule through the layer onto the slab and lifted it off in several ways, and DFT relaxed only the highest point of the lowest one or two, with the height of its centre held and springs that keep its bonds from stretching far, which can raise it. A point whose layer then moved by over 0.8 Å is passed over, so the easiest way in may be lower. It lay 3.1 Å from the slab, and at -0.67 eV against the free molecule in rev-vdW-DF2. So no clear barrier over the gas was seen, but the potential may hide one further in. In rev-vdW-DF2 it takes 0.5 eV/Å to hold it there, so it's on a steep slope, and the top lies elsewhere. The layer moved by up to 0.4 Å in that relaxation, so a point further in may lie higher.", "in_rev-vdW-DF2": {"bonded": "Ru to 2 Al and 2 Ru; O to 2 Al (×4)", "bonded_on_the_clean_face": "Ru to 2 Al and 2 Ru; O to 2 Al (×4)", "bonds_to_the_slab_Å": {"Ru1–Al(s)": [2.45, 2.45], "Ru1–Ru(s)": [2.74, 2.74], "O2–Al(s)": [1.82, 1.84], "O3–Al(s)": [1.82, 1.84], "O4–Al(s)": [1.82, 1.83], "O5–Al(s)": [1.82, 1.84]}, "own_bonds_Å": {"Ru1–O2": 2.1, "Ru1–O3": 2.1, "Ru1–O4": 2.1, "Ru1–O5": 2.1}, "bader_charge_e": -5.3, "bader_charges_e": {"Ru1": 0.6, "O2": -1.47, "O3": -1.48, "O4": -1.48, "O5": -1.47}, "work_function_eV": {"the_layer_alone": 4.3, "with_it": 4.46}, "wavenumbers_cm-1": "143 151 185 369 386 398 408 423 424 436 447 504 544 547 561", "to_the_nearest_spectators_Å": ["O4–H(l) 2.54", "O2–C(l) 3.06", "O4–H(l) 3.83"], "structure_Å": "Ru1 0.00 0.00 0.79; O2 -2.05 -0.32 1.13; O3 -0.41 2.03 1.17; O4 0.42 -2.03 1.17; O5 2.05 0.31 1.14; Ru(s) 0.71 1.06 -1.63; Ru(s) -0.71 -1.06 -1.63; Al(s) 1.99 -1.39 0.52; Al(s) -2.00 1.40 0.54; Al(s) -2.73 -1.44 -0.16; Al(s) 0.29 3.09 -0.16; Al(s) -0.28 -3.09 -0.15; Al(s) 2.74 1.43 -0.14; H(l) 2.60 -2.27 2.46; C(l) -3.49 2.29 1.84; H(l) -1.40 -5.13 2.49"}, "doubts": ["Some of these results are doubtful; see the notes after them."], "notes_on_the_results": {"doubts": ["RuO4*, with the layer, moves an atom of the slab by about 1.31 Å, so it doesn't simply lie on the face as that was cut.", "RuO4* on the clean face moves an atom of the slab by 0.77 Å, so it doesn't simply lie on the face as that was cut."]}, "run_times": ["a search for a fragment's layers with the learned potential PET-MAD (140 atoms): 3,608 s on 16 vCPUs (AMD EPYC).", "anneals by molecular dynamics, and relaxations with a learned potential, and not DFT (96 atoms): 117 s on one shared H100.", "relaxations with a learned potential, and not DFT, 2 runs (96 to 101 atoms): 1 to 2 s each on one shared H100.", "rev-vdW-DF2 relaxation of a slab in our DFT code, 9 runs (96 to 101 atoms): 82 to 1,002 s each on 16 vCPUs (AMD EPYC, Intel Xeon).", "rev-vdW-DF2 single point on a slab in our DFT code, with a search for lower electronic states, 6 runs (96 to 101 atoms): 29 to 618 s each on 16 vCPUs (AMD EPYC, Intel Xeon).", "a search for a fragment's poses with the learned potential PET-MAD (89 atoms): 715 s on 16 vCPUs (AMD EPYC).", "a search for a fragment's poses among spectators with the learned potential PET-MAD (101 atoms): 707 s on 16 vCPUs (AMD EPYC).", "r²SCAN+rVV10 single point on a slab in our DFT code, with a search for lower electronic states, 4 runs (96 to 101 atoms): 152 to 448 s each on 16 vCPUs (AMD EPYC, Intel Xeon).", "optB88-vdW single point on a slab in our DFT code, with a search for lower electronic states, 4 runs (96 to 101 atoms): 40 to 101 s each on 16 vCPUs (AMD EPYC, Intel Xeon).", "RPBE single point on a slab in our DFT code, with a search for lower electronic states, 4 runs (96 to 101 atoms): 32 to 85 s each on 16 vCPUs (AMD EPYC, Intel Xeon).", "rev-vdW-DF2 force constants of an adsorbate by finite differences in our DFT code (101 atoms): 359 s on 16 vCPUs (AMD EPYC).", "rev-vdW-DF2 relaxation with a molecule's height held in our DFT code, with the learned potential PET-MAD choosing the steps, 2 runs (101 atoms): 416 to 627 s each on 16 vCPUs (Intel Xeon)."]}